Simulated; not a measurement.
{"formula": "LaY2Pt", "space_group": "Cmcm", "property": "Bader charges", "method": {"name": "r²SCAN, with Bader's analysis of the density", "program": "our DFT code", "known_error": "In our tests on over 100 crystals, our DFT code's and VASP's mean charges of an element differed by 0.01 e in the median, and by about 0.3 e at most, in perchlorates, where our DFT code's match a calculation with all the electrons."}, "notes": ["A Bader charge is not an oxidation state: in a salt it's usually smaller, and in an alloy it also counts how the atoms share the space.", "Our own script averages the atoms' charges, and gives any maximum of the density on a bond between two like atoms of a non-metal or metalloid to those atoms.", "Electrons between the atoms, as in an electride, count as an atom's unless the density has a maximum there.", "The values leave out spin–orbit coupling."], "caution": "The crystal's structure or ground state is in some doubt; see the notes after the results.", "structure": {"cell": {"a": 3.84, "b": 12.71, "c": 9.685}, "sites": [["La", "4c", 0, 0.0757, 0.25], ["Y", "8f", 0, 0.3573, 0.0679], ["Pt", "4c", 0, 0.7599, 0.25]], "relaxed_in": "r²SCAN", "starting_structure": "a calculated one from the Alexandria database"}, "values": {"mean_charges_e": {"La": 0.66, "Y": 1.03, "Pt": -2.72}, "mean_basin_volumes_Å3": {"La": 32.0, "Y": 24.1, "Pt": 38.0}}, "ground_state": {"method": "r²SCAN", "program": "our DFT code", "energy_above_hull_meV_per_atom": 53, "magnetic_order": "ferromagnetic", "kind_of_order_is_decided_in_this_method": false}, "notes_on_the_results": {"notes": ["The remaining notes are on the crystal's structure and ground state.", "Another structure of this formula, one from Alexandria in space group Pnma, lies 30 meV per atom below the crystal.", "The magnetic order is undecided, since a rougher run with opposed spins, which are slight within the atomic spheres, ended near or below parallel spins and wasn't followed up. DFT often gives a metal weak moments that the real one lacks, so this one's may not be real."]}, "run_times": {"this_property": ["Our DFT code, r²SCAN single point with Bader charges (8 atoms, 432 k-points, spin-polarised): 20 s on 16 vCPUs (AMD EPYC)."]}}